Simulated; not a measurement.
{"formula": "HfCo4Zn", "space_group": "F-43m", "property": "orbital make-up of the electronic states", "method": {"name": "r²SCAN, with Löwdin's projections of the states", "program": "our DFT code", "known_error": "In our tests on 61 crystals, our DFT code and VASP agreed within 0.05 eV on a centre and 1 point on a share nine times in ten, but another choice of orbitals often changes a share by 10 to 60% of itself, and typically moves a centre by 0.1 eV, or by 0.3 for an early metal's d and 0.7 for a metal's p."}, "notes": ["Our DFT code projects the states on free atoms' orbitals, made orthogonal by Löwdin's method, and our own script averages over energy, so counts and shares are approximate.", "A shell's centre is the mean energy of the middle 80% of its filled states, over all its element's atoms, and its marks are the means around their 10% and 90% points. Its count includes its share of the bonds, so a formally empty shell has one too.", "In our tests against measurement (in arXiv:1505.05245 and arXiv:2007.11150), r²SCAN put the d states of Zn and Cd 1.6 to 3.2 eV too high.", "Energies are from the Fermi level, and states are counted down to −12 eV, or −17 for Hf 5d and Zn 3d. A shell may have gaps between its marks, so its centre is a mean and needn't be a level. Weight in a distant band can pull a mark far out, and the centre too.", "Densities of states are of both spins, and are converged to about 5%, except beside narrow peaks and in dips. Those at the Fermi level are averaged over about 0.1 eV, so beside a steep edge they take in its tail.", "The rest of the states lies in shells that aren't named, such as most elements' outer s, or in no orbital, as between the atoms. Most metals' empty p shells aren't projected on, so their neighbours' counts and shares take in part of that weight.", "These states are calculated without spin–orbit coupling, which would split Hf 5d.", "The remaining notes are on the crystal's structure and ground state.", "r²SCAN puts the magnetic metals Cr, Fe and Co too low in energy beside many of their compounds, so one that has been made can seem unstable, most of all where that element is among its competing phases.", "r²SCAN can give a metal moments that are too large, or that the real one lacks, and can choose the wrong order."], "structure": {"cell": {"a": 6.747}, "sites": [["Hf", "4a", 0, 0, 0], ["Co", "16e", 0.6253, 0.6253, 0.6253], ["Zn", "4c", 0.25, 0.25, 0.25]], "relaxed_in": "r²SCAN", "starting_structure": "a calculated one from the Open Quantum Materials Database"}, "values": {"filled_shells": {"Hf 5d": {"electrons_per_atom": 3.5, "centre_eV": -2.91, "lower_mark_eV": -5.8, "upper_mark_eV": -0.7}, "Co 3d": {"electrons_per_atom": 7.8, "centre_eV": -2.74, "lower_mark_eV": -4.6, "upper_mark_eV": -0.9}, "Zn 3d": {"electrons_per_atom": 9.9, "centre_eV": -7.47, "lower_mark_eV": -7.6, "upper_mark_eV": -7.2}}, "states_at_the_fermi_level_per_eV_per_atom": 1.11, "mean_states_per_eV_per_atom_in_ranges_from_the_fermi_level": {"−1.5 to 0 eV": 0.76, "−0.3 to 0 eV": 0.89, "0 to 0.3 eV": 0.96, "0 to 1.5 eV": 0.82}, "shares_at_the_fermi_level_percent": {"Co 3d": 84, "Hf 5d": 7, "the rest": 9}, "states_at_the_fermi_level_per_eV_per_atom_of_its_element": {"Hf 5d": 0.46, "Co 3d": 1.4, "Zn 3d": 0.013}}, "ground_state": {"method": "r²SCAN", "program": "our DFT code", "energy_above_hull_meV_per_atom": 9, "magnetic_order": "ferromagnetic"}, "notes_on_the_results": {"notes": ["Within 1.5 eV of the Fermi level the density of states, per eV and atom and averaged over about 0.1 eV, is highest (1.31) at +0.65 eV. It stays above half of that from +0.33 to +0.88 eV. Within 1.5 eV of the Fermi level it is lowest (0.44) at +1.35 eV."]}, "run_times": {"this_property": ["Our DFT code, r²SCAN single point with density of states (6 atoms, 9×9×9 k-mesh, 17×17×17 k-mesh for the density of states, spin-polarised): 82 s on 4 vCPUs (AMD EPYC)."]}}